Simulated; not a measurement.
{"formula": "Mn5ON4", "space_group": "Immm", "property": "relaxed structure and formation energy", "method": {"name": "r²SCAN", "program": "dft", "known_error": "On magnetic metals in our tests, it missed measured formation enthalpies by 0.08 eV per atom and volumes by 2% on average. Its competing phases and elements may have used one too. Put on one zero, their energies agreed within 0.13 meV per atom in nine of ten, but about one magnetic run in fifty ended in another state."}, "notes": ["A learned potential took the relaxation's first steps, and DFT finished it. No distortion of lower symmetry was looked for, except any that an order of spins or orbitals brings, so the crystal may be unstable against one.", "The hull is built from a list of measured and predicted phases of these elements, in the same method. Most of those were relaxed by a learned potential and then loosely by DFT, which in a few left the potential's cell as it was.", "In our tests the cohesive energies of 22 transition metals missed by 0.4 eV per atom on average, and a compound carries its elements' errors in proportion.", "The states at the Fermi level are averaged over about 0.1 eV.", "A label such as Mn1 counts that element's sites, in the structure's order.", "Our list of phases has no other structure of this formula, so none was compared.", "r²SCAN can give a metal moments that are too large, or that the real one lacks, and can choose the wrong order.", "r²SCAN's large moments on Mn made several metals' volumes over 5% too large in our tests."], "values": {"formation_energy_eV_per_atom": -0.827, "energy_above_hull_meV_per_atom": 25, "cohesive_energy_eV_per_atom": 4.64, "band_gap_eV": 0.0, "states_at_fermi_level_per_eV_per_atom": 0.32, "unenhanced_sommerfeld_coefficient_mJ_per_K2_per_mol_of_atoms": 0.75, "density_g_per_cm3": 6.07, "volume_Å3_per_atom": 9.49, "magnetic_order": "antiferromagnetic", "kind_of_order_is_decided_in_this_method": true, "net_moment_μB_per_formula_unit": 0.0, "dimensions_of_bonding": 3, "is_polar": false, "nearest_neighbours_Å": {"Mn–N": 2.07, "Mn–O": 2.13}, "neighbours": {"Mn1": "2 O at 2.13 Å and 4 N at 2.13 Å [MnO₂N₄ octahedron]", "Mn2": "6 N (2 at 2.08, 2 at 2.09 and 2 at 2.13 Å) [MnN₆ octahedron]", "Mn3": "4 N (2 at 2.07 and 2 at 2.13 Å) and 2 O at 2.19 Å [MnN₄O₂ octahedron, angles 86 to 92°]", "O": "6 Mn (2 at 2.13 and 4 at 2.19 Å)", "N1": "6 Mn (2 at 2.08 and 4 at 2.13 Å)", "N2": "6 Mn (2 at 2.07, 2 at 2.09 and 2 at 2.13 Å)"}, "shortest_distances_of_other_pairs_Å": {"Mn–Mn": 2.9}, "lowest_mixture_of_other_formulas": [{"formula": "MnN", "space_group": "Fm-3m", "share_of_atoms": 0.8, "formation_energy_eV_per_atom": -0.587, "structure_is_from": "the Materials Project"}, {"formula": "MnO", "space_group": "I-4m2", "share_of_atoms": 0.2, "formation_energy_eV_per_atom": -1.911, "structure_is_from": "our own calculations"}], "energy_above_that_mixture_meV_per_atom": 25}, "structure": {"cell": {"a": 2.98, "b": 4.256, "c": 14.968}, "sites": [["Mn", "2a", 0, 0, 0], ["Mn", "4i", 0, 0, 0.199], ["Mn", "4i", 0, 0, 0.3925], ["O", "2d", 0.5, 0, 0.5], ["N", "4j", 0.5, 0, 0.1016], ["N", "4j", 0.5, 0, 0.2968]], "relaxed_in": "r²SCAN", "before_relaxation": {"source": "a guess, made by putting other elements into another crystal's structure, and relaxing or resizing it with learned potentials", "space_group": "Immm", "cell": {"a": 3.004, "b": 4.235, "c": 15.199}, "sites": [["Mn", "2a", 0, 0, 0], ["Mn", "4i", 0, 0, 0.2001], ["Mn", "4i", 0, 0, 0.3946], ["O", "2d", 0.5, 0, 0.5], ["N", "4j", 0.5, 0, 0.1039], ["N", "4j", 0.5, 0, 0.2951]]}}, "notes_on_the_results": {"notes": ["Through their 2 O and 4 N, Mn1 and Mn3 each share edges with 12 Mn, and corners with 6 Mn (Mn–N/O–Mn 175 to 180°). Through its 6 N, Mn2 shares edges with 12 Mn, and corners with 6 Mn (Mn–N–Mn 177 to 179°).", "The formation energy is relative to antiferromagnetic δ-Mn (lower in r²SCAN than its usual form), O₂ molecules and N₂ molecules.", "The MnO in the mixture lies 37 meV per atom below its usual form, which is in space group Fm-3m (COD 9006658).", "The relaxed crystal is itself among the listed phases, one built by analogy with a form of Sc₅ON₄.", "In its magnetic order, a distortion strains the crystal by up to 0.6% and shifts atoms by up to 0.02 Å, which is averaged out in the structure that is given. Before that averaging, Mn3 has 4 N (1 at 2.04, 1 at 2.09 and 2 at 2.13 Å); Mn2 has 6 N at 2.06 to 2.13 Å."]}, "run_times": {"relaxation_and_ground_state": ["The learned potential PET-OMat, first guess at the structure, which DFT may not use (10 atoms): 10 s on 4 vCPUs (AMD EPYC).", "r²SCAN single point, 11 runs (10 atoms, spin-polarised): from 8 s (96 k-points) to 32 s (480 k-points, light settings) on 4 vCPUs (AMD EPYC), summing to 3.9 min.", "r²SCAN single point, 19 runs (spin-polarised): from 7 s (20 atoms, 240 k-points, light settings) to 23 s (20 atoms, 540 k-points) on 16 vCPUs (AMD EPYC), summing to 4.1 min.", "r²SCAN relaxation, 4 runs (spin-polarised): from 17 s (10 atoms, 400 k-points, 7 steps) to 37 s (20 atoms, 224 k-points, 10 steps) on 16 vCPUs (AMD EPYC), summing to 1.9 min.", "r²SCAN single point with band energies (20 atoms, 540 k-points, bands at 339 k-points, spin-polarised): 56 s on 16 vCPUs (AMD EPYC).", "Together these used 2.1 vCPU-hours."]}}